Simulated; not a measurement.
{"formula": "MgHgSi2P4", "space_group": "I-4", "property": "point defect", "of": {"defect": "Hg on Mg's site"}, "method": {"name": "DD-RSH-CAM supercell at one k-point, with the atoms held where r²SCAN left them after a search in PBEsol, and corrected for its size", "program": "VASP 6.6.1, with our DFT code for the band gap and the permittivities, and pydefect 0.10.1 for the correction"}, "notes": ["Charges from +2 to −2 were calculated, in a supercell of 48 atoms whose images lie 10.4 Å apart. There, at one mean-value k-point, away from Γ, VASP relaxed 15 defect structures with PBEsol, and then, with r²SCAN, the best at each charge that the defect held. A relaxation stops, often at its first step in the second functional, once it is predicted to gain under 4 meV more in the first or 8 meV in the second, and that gain is counted. One that runs out of steps may have up to 50 meV left. The size correction (after Kumagai and Oba) uses a static permittivity of 12.2 to 13.0 by axis.", "VASP then ran DD-RSH-CAM on three of the defect's structures and on the perfect cell, with the atoms held. Those are the states that were stable in r²SCAN or might become so, and the hybrid hasn't tested any other charge. The valence-band top is the perfect cell's highest level, moved by r²SCAN's step from its k-point to the true top, and the gap of 2.2 eV is DD-RSH-CAM's by our DFT code. These values leave out spin–orbit coupling, which hardly changes the ground state's gap. DD-RSH-CAM's share of exact exchange falls from 100% at short range to 10% at long range, which is the inverse of the crystal's electronic permittivity, and is half way between at 0.4 Å.", "An electron that might trap itself beside it wasn't sought. Only the nearest neighbours are listed, so longer bonds may be left out.", "The remaining notes are on the crystal's structure and ground state.", "The gap in r²SCAN is typically 20 to 30% too narrow, by our tests."], "caution": "Some of these results are doubtful; see the notes after them.", "structure": {"cell": {"a": 5.675, "c": 10.427}, "sites": [["Mg", "2a", 0, 0, 0], ["Hg", "2c", 0, 0.5, 0.25], ["Si", "2b", 0, 0, 0.5], ["Si", "2d", 0, 0.5, 0.75], ["P", "8g", 0.2064, 0.7467, 0.6231]], "relaxed_in": "r²SCAN", "starting_structure": "a calculated one from the Open Quantum Materials Database"}, "values": {"host_band_gap_eV": 2.23, "stable_charges": [0], "transition_levels": []}, "ground_state": {"method": "r²SCAN", "program": "our DFT code", "energy_above_hull_meV_per_atom": 0, "magnetic_order": "none"}, "notes_on_the_results": {"notes": ["A carrier is widely spread in the hybrid. In so small a cell its exchange with itself and the size correction then make its level too deep, so that isn't settled.", "A charge of +1 isn't counted, since its last carriers are probably the band's own, which only so small a cell holds near the defect.", "As the Fermi level rises through the gap, the defect's charge seems to go from +1 to 0. (+1/0) isn't settled, and came out 0.15 eV above the valence-band top and 2.08 eV below the conduction-band bottom. No negative state was found to be stable in the gap.", "Counting from the valence-band top, the study from r²SCAN's energies, in HSE06's gap of 2.2 eV, has no level in the gap.", "At a charge of 0, it has 4 P at 2.54 Å, where Mg had 4 P at 2.53 Å. At a charge of +1, with one unpaired electron and 52% of the atoms' spin on five P, it has 4 P at 2.56 Å, where Mg had 4 P at 2.53 Å.", "At a charge of +1 a carrier has a wide orbital, which in so small a cell gains up to 0.19 eV too much by exchange with itself, so it may be bound that much less."], "on_the_method": {"known_error": "This sort of defect wasn't checked systematically, but donors' levels deeper than 0.1 eV were 0.4 eV from measured ones on average, and anion vacancies' 0.2 eV."}}, "run_times": {"this_property": ["Our DFT code, r²SCAN DFPT permittivity and Born charges with their ground state (8 atoms, 5×5×5 k-mesh, further k-points of its own for the field's response): 16 s on 16 vCPUs (AMD EPYC).", "Our DFT code, RPA@r²SCAN dielectric matrix at one q-point with its ground state (8 atoms, 4 k-points, 700 empty bands, 150 eV screening cutoff): 11 s on 16 vCPUs (AMD EPYC).", "Our DFT code, DD-RSH-CAM single point (8 atoms, 4×4×4 k-mesh): 30 s on 16 vCPUs (AMD EPYC).", "Our DFT code, DD-RSH-CAM's screened stand-in single point with band energies (8 atoms, 4×4×4 k-mesh, bands at 6 k-points): 62 s on 16 vCPUs (AMD EPYC).", "Our DFT code, r²SCAN single point (8 atoms, 4×4×4 k-mesh): 7 s on 4 vCPUs (AMD EPYC).", "Our DFT code, HSE06 single point with band energies (8 atoms, 4×4×4 k-mesh, bands at 6 k-points): 59 s on 16 vCPUs (AMD EPYC).", "Our DFT code, r²SCAN single point with band energies (8 atoms, 5×5×5 k-mesh, bands at 4 k-points): 7 s on 4 vCPUs (AMD EPYC).", "Our DFT code, r²SCAN DFPT Γ-point phonons, permittivity and Born charges with their ground state (8 atoms, 5×5×5 k-mesh, further k-points of its own for the field's response): 32 s on 16 vCPUs (AMD EPYC).", "pydefect, finite-size charge corrections, 17 runs: 2 s each on 4 vCPUs, summing to 34 s.", "Its runs, timed or not, include those on the perfect crystal, and the semilocal search for the defect's structures."]}}